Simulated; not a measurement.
{"formula": "Ba", "space_group": "Im-3m", "property": "the elastic constants, and the bulk, shear and Young's moduli", "method": {"name": "small strains, starting from the crystal as relaxed in revTPSS", "program": "VASP 6.6.1", "run_in": "revTPSS", "as_run": ["VASP strained the relaxed crystal, in revTPSS."], "in_general": "The cell is strained slightly along each independent direction, its atoms are relaxed, and the elastic constants are read from the stresses, in the ground state's own method and magnetic order. The moduli are Hill's means for a dense polycrystal at 0 K. They say how a perfect crystal gives at first, and nothing of when it yields or breaks. Our DFT code, VASP or ABINIT gives the forces and stresses, and our own scripts fit the constants to them. Outside our DFT code they also relax the atoms, and they correct VASP's stress for its cutoff."}, "notes": ["VASP strained the relaxed crystal, in revTPSS."], "caution": "Some of these results are doubtful; see the notes after them.", "values": {"bulk_modulus_in_GPa": 9, "shear_modulus_in_GPa": 6, "Young's_modulus_in_GPa": 15}, "structure": {"cell": {"a": 4.977}, "sites": [["Ba", "2a", 0, 0, 0]], "relaxed_in": "revTPSS", "starting_structure": "a measured one from the Crystallography Open Database"}, "notes_on_the_results": {"notes": ["Elastic constants in GPa (atoms relaxed under strains of about 2%): C₁₁ = 11.9, C₁₂ = 7.0, C₄₄ = 10.6.", "A polycrystal, by Hill's mean: bulk modulus 8.6 GPa, shear modulus 6.0 GPa, Young's modulus 14.5 GPa, Poisson's ratio 0.22. The crystal is so anisotropic that the mean is only a rough guide, since Reuss's and Voigt's bounds put the shear modulus between 4.6 and 7.4 GPa."]}, "run_times": {"this_calculation": ["The learned potential PET-OMat, finite-difference Hessian to precondition DFT's relaxation, 2 runs (1 atom): 1 s each on 4 vCPUs (AMD EPYC).", "VASP, revTPSS relaxation in a fixed cell for the elastic constants, 2 runs (1 atom, 19×19×19 k-mesh, 1 step): 1.9 to 2.5 min each on 16 vCPUs.", "Together these used 72 vCPU-minutes."]}}